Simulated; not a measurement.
{"formula": "MgGe4V2O12", "space_group": "P1", "property": "magnetic ordering temperature, exchange couplings and magnons", "method": {"name": "r²SCAN+U (U = 1 eV on V) fit to collinear orders' energies, with a classical Monte Carlo", "program": "The DFT code and UppASD 6.0.2", "known_error": "On oxides and fluorides with a U it was mostly too low, and came within a quarter of the measured ordering temperature for 7 of 9 in our first test but only 1 of 11 in a second, where it gave 0.1 to 2 times the measured one, and it was far too high for a ferromagnetic iodide."}, "notes": ["The couplings are from the energies of collinear orders, with the relaxed crystal held. 23 runs were made, in cells of up to 76 atoms. The k-meshes have 12 to 30 points.", "The magnons are from linear spin-wave theory without anisotropy.", "The Curie–Weiss temperature is much rougher than an ordering temperature, and can have the wrong sign where couplings compete.", "A coupling's neighbours are the number of such pairs that an atom of its first site has, on average.", "With the same couplings, quantum spins S would have mean-field and Curie–Weiss temperatures (S + 1)/S times as large as these classical ones.", "With a U the couplings and magnons may still be too strong. Classical spins order too low, which can hide that in the temperature.", "An element's sites are numbered as they come in the structure.", "The remaining notes are on the crystal's structure and ground state.", "In our tests on oxides, the gap in r²SCAN with a U missed measured ones by 0.5 eV on average, and was about as often too wide as too narrow.", "r²SCAN+U can choose the wrong magnetic order, or give one to a crystal that really has none.", "With a U, an order of the d orbitals can distort a crystal far more than it really does."], "caution": "Some of these results are doubtful; see the notes after them.", "structure": {"cell": {"a": 5.447, "b": 6.728, "c": 6.856, "alpha": 79.92, "beta": 73.41, "gamma": 72.31}, "sites": [["Mg", "1a", 0, 0, 0], ["Ge", "1a", 0.015, 0.5361, 0.8825], ["Ge", "1a", 0.5063, 0.3515, 0.0747], ["Ge", "1a", 0.5114, 0.9056, 0.6636], ["Ge", "1a", 0.9801, 0.1095, 0.4798], ["V", "1a", 0.4961, 0.8162, 0.187], ["V", "1a", 0.9892, 0.6307, 0.3668], ["O", "1a", 0.0114, 0.3475, 0.3502], ["O", "1a", 0.0859, 0.9258, 0.2951], ["O", "1a", 0.1583, 0.0299, 0.6712], ["O", "1a", 0.3501, 0.4173, 0.8725], ["O", "1a", 0.3938, 0.544, 0.2454], ["O", "1a", 0.4079, 0.8481, 0.9273], ["O", "1a", 0.583, 0.084, 0.1442], ["O", "1a", 0.6043, 0.7594, 0.451], ["O", "1a", 0.6507, 0.1177, 0.6049], ["O", "1a", 0.8545, 0.332, 0.9607], ["O", "1a", 0.9045, 0.7121, 0.0718], ["O", "1a", 0.9379, 0.6733, 0.6617]], "relaxed_in": "r²SCAN+U (U = 1 eV on V)", "starting_structure": "a calculated one from the Materials Project"}, "values": {"neel_temperature_K": 5.8, "mean_field_temperature_K": 14, "curie_weiss_temperature_K": -5.7, "model_keeps_the_order": true, "magnon_bandwidth_meV": 3.9, "fastest_magnon_speed_km_per_s": 1.1, "slowest_magnon_speed_km_per_s": 0.68, "mean_spins_with_what_they_induce_μB": {"V2": 2.0, "V1": 2.0}, "chief_couplings": [{"pair": "V2–V1", "distance_Å": 3.1, "neighbours": 1, "spins": "opposed", "J_meV": -2.35}, {"pair": "V2–V1", "distance_Å": 3.21, "neighbours": 1, "spins": "parallel", "J_meV": 0.73}, {"pair": "V2–V1", "distance_Å": 5.51, "neighbours": 1, "spins": "parallel", "J_meV": 0.17}, {"pair": "V2–V1", "distance_Å": 7.21, "neighbours": 1, "spins": "opposed", "J_meV": 0.05}, {"pair": "V2–V2", "distance_Å": 5.45, "neighbours": 2, "spins": "opposed", "J_meV": 0.06}, {"pair": "V2–V2", "distance_Å": 6.73, "neighbours": 2, "spins": "parallel", "J_meV": 0.06}, {"pair": "V2–V2", "distance_Å": 6.86, "neighbours": 2, "spins": "opposed", "J_meV": -0.2}, {"pair": "V1–V1", "distance_Å": 5.45, "neighbours": 2, "spins": "opposed", "J_meV": -0.13}, {"pair": "V1–V1", "distance_Å": 6.73, "neighbours": 2, "spins": "parallel", "J_meV": 0.14}]}, "ground_state": {"method": "r²SCAN+U", "program": "dft", "energy_above_hull_meV_per_atom": 43, "magnetic_order": "antiferromagnetic"}, "notes_on_the_results": {"notes": ["They are fitted to E = −Σ J e·e over pairs of unit vectors, so a positive J favours parallel spins. There are 16 couplings, out to 7.4 Å, which take in those of longer bonds. Of the couplings, 7 are too small to tell from none, and taken as none. The fit misses the energies by 0.04 meV per spin, where those energies span 3.4 meV per spin. So large a misfit could hide weak couplings that matter, so the results are rough.", "All of one atom's couplings add up to: V2 +3.59, V1 +3.73 meV. In such a sum each counts as positive where it favours this order. In the model, parallel spins lie 2.6 meV per spin above this order, with the structure held.", "In the model this order is stable against every small turn, so no spiral, canting or other order lies lower.", "The remaining notes are on the crystal's structure and ground state.", "The crystal's relaxation began in space group C2 with 19 atoms in the primitive cell, and didn't keep that symmetry."]}, "run_times": {"this_property": ["r²SCAN+U single point, 23 runs (spin-polarised): from 27 s (38 atoms, 30 k-points) to 95 s (76 atoms, 18 k-points) on 16 vCPUs (AMD EPYC), summing to 21 min.", "UppASD, classical Heisenberg Monte Carlo temperature scan with the model's ground state and spin waves (4 spins and 18 couplings per cell, supercells of some thousands of spins): 23 s on 16 vCPUs (AMD EPYC).", "Together these used 5.6 vCPU-hours."]}}